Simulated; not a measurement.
{"material": "amorphous SiO₂/largely crystalline HfO₂ with an oxide layer of 50% Sm and 50% Sr", "family": "dipole layers between amorphous silica and largely crystalline hafnia", "design": {"dopant": "Sm", "codopant": "Sr", "share": 50}, "added_cations_1e14_per_cm2": {"Sm": 3.63, "Sr": 3.63}, "method": "Learned potentials made this structure. NEP89 quenched the two films, and PET-MAD relaxed them, and then, with every mass set to 25 u, melted the middle of the stack at 5000 K, held it at 3200 K for 4.5 ps, cooled it to 1400 K in 9 ps and then to 100 K, and relaxed it. r²SCAN in our DFT code at 500 eV (PAW, Γ point, dipole correction) then relaxed it for up to 12 steps, towards 0.12 eV/Å. Atoms tagged 0 stayed where the potentials put them, and those tagged 2 moved as one body. The undoped stacks' and crystalline oxides' values were calculated beforehand in our DFT code, with the same PAW files. A threshold shift is the vacuum step of a blank, which is the same stack with a layer of HfO₂, less this stack's. The learned potential is poor for open 4f shells, so it melted Y in place of Sm, and only the DFT relaxation tells the two apart. There Sm is trivalent, with its 4f electrons held in the core, so their levels are left out of the gap.", "check_against_measurements": "This method missed its check: for six elements, differences between mean shifts were 0.32 V off, where 0.25 was allowed and predicting no change gives 0.44. That supports a large change's direction, and not its size. The other quantities are unchecked. No measured shift was compared for Sm. Measured with Sr alone, in other stacks: the most negative of five caps of unknown dose (Kirsch et al., Applied Physics Letters, 2008), whose shifts were 0.25 to 0.6 V in size (Sivasubramani et al., VLSI Symposium 2007).", "limits": "There is no silicon channel, gate metal or fixed charge, and the layer was put at the interface by hand. The potentials have no explicit long-range electrostatics. PET-MAD's energies favour large dipoles more than r²SCAN's do, so it probably exaggerates differences between layers. The slab's free faces can set its gap. The melt's height is fixed by an assumed volume for each oxide, which the added thickness mostly repeats.", "note": "This is one small glass. Its step scatters from glass to glass by 0.6 to 1.2 V, depending on the layer, so only the mean of many is a prediction. A state's shares are as our DFT code divides it among the atoms, and another division would give other shares.", "caution": "Some of these results are doubtful; see the notes after them.", "zero_of_the_shifts": "The blank only adds HfO₂ to HfO₂, which should shift nothing, yet its vacuum step lies 0.26 ± 0.05 V from that of the stack with no layer, for an unknown cause. So the zero of these shifts is unsure by about that much, and those from the blank were mostly more negative than the measured ones.", "threshold_shift_of_all_cells_V": {"mean": -0.923, "standard_error": 0.067, "cells": 128, "mean_from_the_stack_with_no_layer": -0.659}, "r2SCAN": {"vacuum_step_hafnia_less_silica_eV": 0.279, "slab_gap_eV": 3.91, "highest_filled_state_shares": {"Si": 0.0, "O": 0.96, "Hf": 0.04, "Sm": 0.0, "Sr": 0.0}, "lowest_empty_state_shares": {"Si": 0.23, "O": 0.71, "Hf": 0.01, "Sm": 0.03, "Sr": 0.03}, "threshold_shift_V": -1.13, "largest_force_left_eV_per_angstrom": 0.074, "dopants": {"Sm": {"effective_coordination_number": 4.82, "oxygen_bond_angstrom": 2.292, "share_of_its_oxygens_on_Si": 0.47, "share_of_its_oxygens_on_Hf": 0.63}, "Sr": {"effective_coordination_number": 5.42, "oxygen_bond_angstrom": 2.544, "share_of_its_oxygens_on_Si": 0.62, "share_of_its_oxygens_on_Hf": 0.48}}, "Si_O_Si_bridges": 41, "oxygens_on_one_Si": 14, "O_O_bonds": 0}, "structure_from_the_learned_potentials": {"cell_angstrom": [10.5, 10.5, 29.0], "elements": "Si O Si O O O O O O Si O O O O Si Si O Si O Si O O O O Si O Si Si O O Si O O Si Si Si O O O Si O Si O O O Si Si Si Si O O O O O O O O O O O Si Si O O Si O O Si O O O O O O O Hf Hf O O Hf O O O Hf O O Hf O Hf O O Hf O Hf O O Hf Hf O O Hf O O Hf O O O O Hf Hf Hf O O O O O Hf O Hf O O O O O O O O Hf Hf O O O Hf Hf Hf O O O O O O Hf Hf O Sm Sm Sr O O Sr O O O Sr O Sm O O O Sr Sm O", "tags": "000101000011010100011110011110011111011001010010000110010001110111100011112121111121212121212111112212112121222211122122222112111221221212221222111111111111111111", "positions_angstrom": [[9.522, 5.212, 6.292], [1.116, 10.161, 7.502], [8.882, 2.516, 6.285], [1.437, 8.311, 9.484], [2.77, 6.05, 5.459], [8.245, 2.012, 12.815], [8.828, 3.955, 5.508], [6.67, 3.954, 8.858], [2.35, 8.626, 5.577], [1.227, 9.735, 5.913], [1.104, 6.925, 15.99], [9.322, 5.76, 12.439], [7.623, 1.512, 6.018], [4.147, 8.35, 9.831], [9.323, 7.994, 6.232], [3.491, 4.422, 9.001], [2.025, 3.406, 5.197], [4.542, 7.228, 8.742], [2.175, 1.933, 7.248], [2.729, 9.126, 10.007], [8.377, 0.736, 10.577], [0.952, 1.842, 9.594], [2.13, 2.148, 11.965], [5.944, 7.46, 7.924], [6.15, 8.318, 6.544], [2.518, 9.259, 11.613], [10.112, 6.613, 16.586], [10.414, 7.828, 9.284], [2.778, 0.09, 9.304], [8.635, 5.38, 7.66], [1.447, 2.0, 5.79], [6.801, 9.22, 10.267], [6.34, 2.39, 10.78], [6.385, 9.281, 11.891], [9.83, 5.176, 11.046], [1.501, 2.998, 10.759], [1.71, 0.561, 5.07], [4.289, 3.056, 9.287], [4.979, 8.654, 12.389], [3.375, 7.465, 6.028], [9.518, 6.581, 5.449], [7.332, 1.474, 11.652], [7.717, 8.217, 6.124], [4.383, 5.74, 9.352], [3.365, 7.484, 7.653], [2.111, 4.739, 6.173], [0.091, 10.429, 15.04], [8.258, 4.146, 8.635], [6.875, 0.624, 7.184], [3.033, 4.495, 7.469], [9.944, 7.774, 7.738], [6.24, 0.385, 12.245], [0.28, 3.88, 11.377], [5.924, 9.937, 6.636], [8.842, 2.826, 7.883], [9.453, 9.018, 9.919], [4.935, 7.755, 5.572], [0.576, 4.932, 6.672], [10.242, 9.147, 5.543], [10.326, 6.431, 10.091], [8.133, 9.933, 9.614], [5.831, 2.679, 9.287], [5.98, 1.523, 8.176], [7.637, 8.835, 12.762], [3.425, 8.781, 12.918], [8.726, 4.415, 10.132], [10.137, 0.577, 18.285], [1.67, 0.915, 8.4], [10.326, 1.927, 5.913], [8.086, 10.448, 8.029], [2.252, 4.224, 9.995], [2.923, 7.507, 13.761], [10.392, 9.299, 13.88], [6.037, 1.406, 17.896], [1.452, 4.66, 23.926], [6.754, 2.088, 19.676], [8.457, 6.105, 22.396], [6.664, 6.607, 18.276], [9.152, 0.127, 15.783], [8.824, 9.542, 17.531], [5.645, 4.851, 16.737], [1.454, 0.891, 20.253], [6.7, 2.269, 21.92], [3.078, 2.144, 19.709], [1.445, 2.216, 23.863], [4.563, 0.769, 15.833], [3.2, 3.512, 23.502], [0.037, 8.581, 18.062], [6.702, 3.519, 23.506], [1.488, 6.34, 20.272], [4.955, 9.91, 23.922], [3.195, 7.602, 19.656], [10.199, 7.512, 21.905], [2.554, 8.392, 15.608], [8.722, 3.006, 18.775], [1.552, 8.811, 20.018], [1.454, 10.084, 18.475], [4.82, 10.032, 17.446], [6.705, 10.239, 22.109], [8.458, 9.917, 23.92], [10.164, 2.024, 19.698], [3.205, 4.983, 22.11], [8.968, 7.776, 16.243], [6.687, 7.841, 19.857], [10.201, 10.238, 22.099], [2.906, 8.784, 17.762], [3.2, 2.262, 21.914], [8.335, 8.832, 19.4], [4.955, 0.853, 22.4], [10.205, 8.766, 23.488], [1.452, 0.85, 22.388], [10.194, 2.266, 21.909], [1.284, 3.155, 19.156], [9.464, 5.234, 16.009], [8.532, 6.321, 20.256], [8.453, 2.224, 23.872], [4.955, 6.101, 22.399], [8.371, 1.047, 20.342], [3.206, 8.764, 23.492], [6.715, 7.517, 21.914], [3.208, 7.51, 21.91], [3.207, 10.235, 22.102], [4.949, 4.662, 23.93], [0.633, 1.28, 14.318], [4.938, 1.366, 20.327], [1.454, 7.469, 23.858], [3.962, 3.451, 18.412], [5.027, 2.738, 16.463], [10.364, 7.458, 19.788], [8.464, 7.473, 23.871], [6.704, 4.99, 22.117], [4.947, 6.426, 20.303], [8.453, 0.857, 22.394], [1.454, 6.096, 22.392], [5.02, 5.162, 18.618], [4.948, 2.219, 23.876], [1.279, 9.978, 16.109], [4.96, 7.47, 23.869], [8.454, 4.667, 23.927], [10.204, 4.983, 22.106], [6.469, 4.042, 19.496], [6.71, 8.767, 23.498], [10.2, 3.513, 23.498], [1.456, 9.91, 23.913], [6.283, 7.104, 16.114], [2.775, 1.619, 14.189], [6.922, 0.463, 14.76], [5.042, 8.876, 19.315], [7.221, 6.454, 14.404], [1.863, 4.536, 17.243], [3.241, 3.152, 15.594], [6.809, 9.357, 16.981], [3.102, 9.933, 14.02], [8.087, 4.15, 14.209], [4.545, 8.438, 15.98], [8.948, 7.485, 13.753], [6.409, 2.723, 15.121], [3.182, 0.754, 18.276], [10.225, 6.119, 18.173], [0.042, 0.5, 12.034], [8.287, 5.009, 18.436], [3.35, 6.22, 18.22]]}, "structure_after_r2SCAN": {"cell_angstrom": [10.5, 10.5, 29.0], "elements": "Si O Si O O O O O O Si O O O O Si Si O Si O Si O O O O Si O Si Si O O Si O O Si Si Si O O O Si O Si O O O Si Si Si Si O O O O O O O O O O O Si Si O O Si O O Si O O O O O O O Hf Hf O O Hf O O O Hf O O Hf O Hf O O Hf O Hf O O Hf Hf O O Hf O O Hf O O O O Hf Hf Hf O O O O O Hf O Hf O O O O O O O O Hf Hf O O O Hf Hf Hf O O O O O O Hf Hf O Sm Sm Sr O O Sr O O O Sr O Sm O O O Sr Sm O", "tags": "000101000011010100011110011110011111011001010010000110010001110111100011112121111121212121212111112212112121222211122122222112111221221212221222111111111111111111", "positions_angstrom": [[9.522, 5.212, 6.292], [1.116, 10.161, 7.502], [8.882, 2.516, 6.285], [1.445, 8.313, 9.469], [2.77, 6.05, 5.459], [8.283, 2.046, 12.762], [8.828, 3.955, 5.508], [6.67, 3.954, 8.858], [2.35, 8.626, 5.577], [1.227, 9.735, 5.913], [1.107, 7.143, 15.863], [9.393, 5.728, 12.415], [7.623, 1.512, 6.018], [4.15, 8.357, 9.813], [9.323, 7.994, 6.232], [3.504, 4.435, 8.992], [2.025, 3.406, 5.197], [4.542, 7.228, 8.742], [2.175, 1.933, 7.248], [2.734, 9.133, 10.004], [8.354, 0.775, 10.535], [0.949, 1.864, 9.552], [2.208, 2.188, 11.864], [5.944, 7.46, 7.924], [6.15, 8.318, 6.544], [2.545, 9.261, 11.597], [10.173, 6.803, 16.545], [10.421, 7.836, 9.285], [2.784, 0.094, 9.29], [8.635, 5.38, 7.66], [1.447, 2.0, 5.79], [6.815, 9.229, 10.266], [6.315, 2.421, 10.784], [6.425, 9.313, 11.899], [9.858, 5.161, 11.015], [1.532, 3.023, 10.692], [1.71, 0.561, 5.07], [4.28, 3.061, 9.271], [5.019, 8.672, 12.365], [3.375, 7.465, 6.028], [9.518, 6.581, 5.449], [7.328, 1.507, 11.633], [7.717, 8.217, 6.124], [4.405, 5.74, 9.344], [3.365, 7.484, 7.653], [2.111, 4.739, 6.173], [0.156, 10.629, 15.006], [8.258, 4.146, 8.635], [6.875, 0.624, 7.184], [3.033, 4.495, 7.469], [9.944, 7.774, 7.738], [6.243, 0.421, 12.227], [0.284, 3.844, 11.32], [5.924, 9.937, 6.636], [8.842, 2.826, 7.883], [9.459, 9.025, 9.909], [4.935, 7.755, 5.572], [0.576, 4.932, 6.672], [10.242, 9.147, 5.543], [10.336, 6.42, 10.055], [8.14, 9.941, 9.617], [5.823, 2.683, 9.284], [5.98, 1.523, 8.176], [7.703, 8.934, 12.762], [3.466, 8.822, 12.898], [8.727, 4.416, 10.124], [10.192, 0.714, 18.222], [1.67, 0.915, 8.4], [10.326, 1.927, 5.913], [8.086, 10.448, 8.029], [2.24, 4.282, 9.951], [2.976, 7.566, 13.762], [10.492, 9.516, 13.826], [6.091, 1.565, 17.83], [1.503, 4.805, 23.85], [6.807, 2.233, 19.634], [8.508, 6.25, 22.32], [6.662, 6.788, 18.232], [9.212, 0.277, 15.737], [8.866, 9.709, 17.5], [5.91, 4.899, 16.757], [1.502, 1.03, 20.172], [6.752, 2.415, 21.844], [3.134, 2.278, 19.646], [1.497, 2.362, 23.787], [4.596, 0.924, 15.781], [3.252, 3.658, 23.426], [0.078, 8.706, 17.965], [6.753, 3.664, 23.43], [1.551, 6.471, 20.178], [5.006, 10.056, 23.846], [3.239, 7.734, 19.576], [10.25, 7.657, 21.829], [2.601, 8.573, 15.564], [8.761, 3.093, 18.669], [1.595, 8.948, 19.941], [1.502, 10.23, 18.409], [4.872, 10.185, 17.404], [6.756, 10.384, 22.033], [8.509, 10.062, 23.844], [10.215, 2.165, 19.636], [3.256, 5.128, 22.034], [8.952, 7.906, 16.235], [6.738, 8.001, 19.804], [10.253, 10.384, 22.023], [2.939, 8.916, 17.687], [3.251, 2.407, 21.838], [8.383, 8.99, 19.344], [5.006, 0.999, 22.324], [10.256, 8.911, 23.412], [1.504, 0.996, 22.312], [10.245, 2.411, 21.833], [1.33, 3.287, 19.084], [9.528, 5.438, 15.901], [8.586, 6.483, 20.158], [8.504, 2.369, 23.796], [5.006, 6.247, 22.323], [8.425, 1.181, 20.268], [3.258, 8.91, 23.416], [6.766, 7.663, 21.838], [3.26, 7.656, 21.834], [3.258, 10.38, 22.026], [5.0, 4.808, 23.854], [0.674, 1.502, 14.302], [4.989, 1.484, 20.246], [1.506, 7.614, 23.782], [4.007, 3.609, 18.365], [5.119, 2.885, 16.421], [10.416, 7.586, 19.716], [8.516, 7.619, 23.795], [6.755, 5.135, 22.041], [4.984, 6.564, 20.233], [8.504, 1.003, 22.318], [1.505, 6.242, 22.316], [5.096, 5.298, 18.583], [4.999, 2.365, 23.8], [1.356, 10.189, 16.057], [5.011, 7.615, 23.793], [8.506, 4.813, 23.851], [10.255, 5.129, 22.03], [6.516, 4.176, 19.479], [6.761, 8.912, 23.422], [10.252, 3.659, 23.422], [1.507, 10.056, 23.837], [6.337, 7.247, 16.008], [2.906, 1.778, 14.156], [6.955, 0.553, 14.749], [5.08, 9.024, 19.249], [7.302, 6.506, 14.264], [1.918, 4.689, 17.216], [3.346, 3.37, 15.593], [6.858, 9.552, 16.921], [3.159, 10.008, 13.96], [8.13, 4.226, 14.167], [4.594, 8.643, 15.911], [9.129, 7.539, 13.737], [6.413, 2.815, 14.987], [3.229, 0.891, 18.21], [10.342, 6.245, 18.092], [-0.012, 0.748, 12.067], [8.312, 5.134, 18.238], [3.451, 6.374, 18.1]]}, "notes_on_the_results": {"known_limit": "Where our DFT code holds a lanthanide's 4f shell in the core, it uses pslibrary's PAW files with an added f projector. That projector was set by agreement with VASP, so a repeat in VASP isn't wholly independent. "}, "run_times": ["melt and quench of 2 cells with the learned potential PET-MAD, 64 runs (162 atoms): 2,085 to 5,682 s each on 4 vCPUs (AMD EPYC, Intel Xeon).", "r²SCAN relaxation in our DFT code, 128 runs (162 atoms): 158 to 825 s each on 16 vCPUs (AMD EPYC, Intel Xeon).", "HSE06 single point in our DFT code, 4 runs (162 atoms): 717 to 1,024 s each on 16 vCPUs (Intel Xeon)."]}